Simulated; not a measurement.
{"formula": "PdPtBr6", "space_group": "P-31m", "property": "refractive index and optical absorption", "method": {"name": "r²SCAN+rVV10 by independent particles, moved to HSE06's gap, without excitons, local fields, phonons or spin–orbit coupling", "program": "dft", "known_error": "We have no test on magnets, and in our tests on 54 other crystals with direct gaps over 1.2 eV, it missed the refractive index measured below the gap by 3% on average."}, "notes": ["In a magnet one shift for all transitions is crude, and those within an ion's own shell, which colour many such crystals, are missing. Local fields would lower the index and the absorption most for light polarised perpendicular to its chains. If p, d or f levels of Pt form a band edge, spin–orbit coupling mixes them, which can brighten a weak or forbidden transition, though not one that parity forbids.", "Spin–orbit coupling, which is left out, may change the gap and this spectrum.", "The onsets share the error of HSE06's gap. In our one test on a magnet of a 4d or 5d metal HSE06's gap was about 2 eV wider than the measured one, and in 44 magnetic insulators of 3d metals it missed by 0.7 eV on average.", "The remaining notes are on the crystal's structure and ground state.", "Without a U, the gap in r²SCAN+rVV10 of a compound with moments on an open d shell can be several times too narrow.", "r²SCAN+rVV10 can choose the wrong magnetic order, or give one to a crystal that really has none."], "structure": {"cell": {"a": 6.385, "c": 6.415}, "sites": [["Pd", "1a", 0, 0, 0], ["Pt", "1b", 0, 0, 0.5], ["Br", "6k", 0.3134, 0, 0.2689]], "relaxed_in": "r²SCAN+rVV10", "starting_structure": "a calculated one from the Alexandria database"}, "values": {"refractive_index_at_long_wavelengths": 2.54, "electronic_permittivity": 6.47, "refractive_index_at_589_nm": 2.49, "refractive_index_at_589_nm_by_polarisation": {"across c": 2.19, "along c": 3.1}, "birefringence_at_long_wavelengths": 0.248, "birefringence_at_589_nm": 0.914, "abbe_number": null, "onset_of_direct_absorption_at_1_per_μm_eV": 1.87, "onset_above_band_gap_eV": 0.02, "onset_of_direct_absorption_at_10_per_μm_eV": 1.91, "direct_absorption_at_589_nm_per_μm": 20, "efficiency_of_an_ideal_solar_cell_0.5_μm_thick_by_direct_absorption_percent": 25.3}, "ground_state": {"method": "r²SCAN+rVV10", "program": "dft", "energy_above_hull_meV_per_atom": 37, "magnetic_order": "antiferromagnetic"}, "notes_on_the_results": {"notes": ["Every transition is moved up by 0.93 eV, which makes the least direct gap 1.87 eV, as in HSE06. The band gap in HSE06 is 1.85 eV, and without phonons nothing is absorbed between the two.", "The transition across r²SCAN+rVV10's least direct gap is weak: its Kane energy 2|p|²/m is 0.06 eV, as a mean over polarisations (0.06 across c and 0.07 along c). That is summed over the 2 transitions within about 0.03 eV of the lowest. The first transition at that point whose mean Kane energy is 1 eV or more lies 1.62 eV higher. But absorption is strong just above that gap, so the transition across the least direct gap doesn't describe the edge.", "Up to 9 eV, the mean ε₂, smoothed by 0.1 eV, has 6 peaks, of which the lowest in energy and the most prominent are 6.1 at 2.0 eV, 7.4 at 3.4 eV, 6.6 at 4.2 eV and 4.1 at 5.5 eV.", "Light of 589 nm lies above the direct gap, so the index there is the real part of a complex one, which we haven't tested and which can change fast with the wavelength. The mean index doesn't rise from 656 nm to 486, where it is 3.82 and 2.40, so it has no Abbe number.", "The mean indices, the absorption, its onsets and the efficiency are from n and k averaged over the three principal polarisations, whose permittivities are the eigenvalues of the complex tensor. The electronic permittivity is the mean of those eigenvalues in the static limit, and so needn't be the mean index squared. At 589 nm the three polarisations have indices of 2.18, 2.19 and 3.10, and coefficients 4πk/λ of 9.1, 8.9 and 42 per μm. Where the polarisations differ much, a real film or powder can be far from their mean, depending on its grains' size and orientation.", "Sunlight (AM1.5G) offers 18.4 mA/cm² above the band gap of 1.85 eV, of which a film 500 nm thick on a mirror, with no reflection at its front, absorbs 17.8. With only the radiative loss of a perfect absorber with that gap, a film's efficiency would be 25.3%.", "The remaining notes are on the crystal's structure and ground state.", "The crystal's relaxation began in space group C2/m with 8 atoms in the primitive cell, and ended within 0.03 Å of the higher symmetry of space group P-31m."]}, "run_times": {"this_property": ["HSE06 single point with band energies (16 atoms, 24 k-points, bands at 7 k-points, spin-polarised): 2.2 min on 16 vCPUs (Intel Xeon).", "r²SCAN+rVV10 single point with independent-particle optics (16 atoms, 96 k-points, 179 bands, k·p interpolation between the k-points, spin-polarised): 3.0 min on 16 vCPUs (Intel Xeon).", "r²SCAN+rVV10 single point with independent-particle optics (16 atoms, 96 k-points, 1 k-point for the optics, 45 empty bands, spin-polarised): 34 s on 16 vCPUs (Intel Xeon).", "Together these used 92 vCPU-minutes."]}}